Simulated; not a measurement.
{"formula": "Pd12Zn3In", "space_group": "P4/mmm", "property": "optical response and colour of a metal", "method": {"name": "r²SCAN", "program": "dft", "known_error": "In our tests on 21 metals, its reflectance near 633 nm missed the measured one by 4 percentage points in the median, but by 19 to 28 in copper, TiN and AuAl₂, and in an earlier test by 38 in VN."}, "notes": ["The spectrum is that of independent particles, without local fields or spin–orbit coupling. The free electrons' damping isn't calculated, but taken as 0.1 eV. The transitions between bands are smeared by 0.1 eV, and their lifetimes, which would smooth peaks and dips, are left out.", "A reflectance is a flat surface's at normal incidence, and the colour is that of its mirror reflection in daylight. They and ε are means over polarisations. The film is free-standing and has that mean ε, and the sunlight is AM1.5G. The sphere is far smaller than the wavelength, and a value for a range is a mean over photon energy. The dip is the lowest clear local minimum from 390 to 750 nm, and its place is only rough.", "The lowest plasmon is taken as the first energy at which ε₁ rises through zero with an ε₂ under 2, or under 5 if that zero is sharp."], "structure": {"cell": {"a": 3.918, "c": 15.523}, "sites": [["Pd", "1a", 0, 0, 0], ["Pd", "1b", 0, 0, 0.5], ["Pd", "2g", 0, 0, 0.2443], ["Pd", "4i", 0, 0.5, 0.1221], ["Pd", "4i", 0, 0.5, 0.3674], ["Zn", "1c", 0.5, 0.5, 0], ["Zn", "2h", 0.5, 0.5, 0.2451], ["In", "1d", 0.5, 0.5, 0.5]], "relaxed_in": "r²SCAN", "starting_structure": "a calculated one from the Alexandria database"}, "values": {"unscreened_plasma_energy_of_free_electrons_eV": 4.98, "least_unscreened_plasma_energy_over_polarisations_eV": 4.58, "polarisation_of_plasmon_and_onset": "across c", "lowest_plasmon_eV": null, "interband_onset_eV": null, "reflectance_percent": {"450 nm": 59, "550 nm": 63, "633 nm": 63, "650 nm": 63}, "permittivity_at_633_nm": {"ε1": -8.6, "ε2": 22}, "dip_in_reflectance": {"wavelength_nm": 740, "reflectance_percent": 59}, "interband_ε2": {"0.5 eV": 86, "0.75 eV": 56, "1 eV": 27, "1.25 eV": 18, "1.5 eV": 18, "2 eV": 20, "3 eV": 9.5, "5 eV": 5.3}, "plasmonic_quality_−ε1/ε2_at_633_nm": 0.4, "colour_CIELAB": {"L*": 83, "a*": 0, "b*": 3, "C*": 3}, "sunlight_absorbed_by_an_opaque_piece_percent": 32, "daylight_through_a_10_nm_film_percent": 24, "width_of_hyperbolic_range_eV": 0.0, "absorption_of_a_small_sphere_in_water_um2_per_um3": {"400 to 700 nm": 18, "700 to 1350 nm": 5.2}, "mean_interband_ε2_from_800_to_2500_nm": 37}, "ground_state": {"method": "r²SCAN", "program": "dft", "energy_above_hull_meV_per_atom": 50, "magnetic_order": "none"}, "notes_on_the_results": {"notes": ["The free electrons' plasma energy is 4.98 eV (5.2 across c and 4.6 along c). The plasmon is given for light polarised across c, where the crystal conducts best. That polarisation's ε₁ first rises through zero at 4.21 eV, but with an ε₂ of 6.8 that is too damped to count as a plasmon. That polarisation has no plasmon up to 24 eV.", "Up to 8 eV, the mean ε₂ of the transitions between bands has local peaks of 23 at 1.8 eV and 8.9 at 4.4 eV. For light polarised across c, the ε₂ of the transitions between bands is already over 1 at 0.3 eV, the lowest energy that is looked at, so no onset is given.", "Between 0.5 and 5 eV, a small sphere of it in water absorbs with its most prominent peak at 4.00 eV, where its cross-section for each volume is 64 μm² per μm³ and ε is −1.8 + 6.1i. By 5 eV that cross-section has risen further, to 97. The sphere's plasmon needs ε₁ near −3.5 and a small ε₂.", "From 6.86 eV to 6.97 eV, ε₁ is negative for one polarisation and positive for another, and that is the widest of several such stretches. But to count as hyperbolic it has to be larger in size than ε₂ in both, and no such range is 0.05 eV wide. Within that stretch it comes nearest at 6.91 eV, where ε is −0.05 + 3.1i across c and 0.05 + 3.1i along c."]}, "run_times": {"this_property": ["r²SCAN single point with independent-particle optics (16 atoms, 256 k-points, 128-point k-mesh for the optics, 269 bands, k·p interpolation between the k-points): 6.0 min on 4 vCPUs (Intel Xeon)."]}}